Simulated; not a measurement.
{"formula": "Sc3CBi", "space_group": "Cmcm", "property": "Bader charges", "method": {"name": "r²SCAN, with Bader's analysis of an all-electron density by linearised augmented plane waves (LAPW), on the structure that was relaxed by PAW", "program": "The DFT code, after a first analysis in the DFT code", "known_error": "LAPW is used since a first analysis by PAW showed a very flat density between the atoms. There a small change of the density can create, remove or multiply the electrons outside the atoms, and the DFT code warns that even a small error or strain can change an atom's charge by over 1 e. We give no figure for LAPW's own error, and these values are for one functional, one volume and one k-mesh, and for its default basis. A larger basis can still change or remove a faint maximum."}, "notes": ["Sites are numbered by element in the order of the structure's list, and are given only where an element's atoms differ by 0.05 e or more.", "A Bader charge is not an oxidation state: in a salt it's usually smaller, and in an alloy it also counts how the atoms share the space.", "Our own script averages the atoms' charges, and gives any maximum of the density on a bond between two like atoms of a non-metal or metalloid to those atoms.", "Electrons between the atoms, as in an electride, count as an atom's unless the density has a maximum there.", "The values leave out spin–orbit coupling."], "structure": {"cell": {"a": 3.526, "b": 12.318, "c": 9.103}, "sites": [["Sc", "4c", 0, 0.0323, 0.25], ["Sc", "8f", 0, 0.384, 0.039], ["C", "4a", 0, 0, 0], ["Bi", "4c", 0, 0.7476, 0.25]], "relaxed_in": "r²SCAN", "starting_structure": "a calculated one from the Alexandria database"}, "values": {"mean_charges_e": {"Sc": 1.41, "C": -2.4, "Bi": -1.69}, "charges_of_unlike_sites_e": {"Sc1": 1.29, "Sc2": 1.47}, "mean_basin_volumes_Å3": {"Sc": 12.9, "C": 19.4, "Bi": 39.6}, "electrons_outside_the_atoms_per_formula_unit": 0.15}, "ground_state": {"method": "r²SCAN", "program": "dft", "energy_above_hull_meV_per_atom": 19, "magnetic_order": "none"}, "notes_on_the_results": {"notes": ["The density has maxima away from the nuclei, whose 0.15 electrons per formula unit belong to no atom.", "Those maxima are faint: on the way to a nearby nucleus the density falls by at most 0.015%. The charges of a formula unit's atoms add up to the electrons outside the atoms, and so depend on them too.", "A run by PAW on the same build, with a cutoff of 700 eV, has 0.14 electrons per formula unit outside the atoms, and the same charges within 0.02 e.", "The remaining notes are on the crystal's structure and ground state.", "The crystal lies 19 meV per atom above another structure of this formula, one from OQMD in space group Pm-3m."]}, "run_times": {"this_property": ["r²SCAN single point with Bader charges (10 atoms, 432 k-points): 35 s on 4 vCPUs (Intel Xeon).", "r²SCAN all-electron LAPW single point with Bader charges (10 atoms, 432 k-points): 3.0 min on 4 vCPUs (Intel Xeon).", "r²SCAN single point with Bader charges (10 atoms, 432 k-points, 700 eV cutoff): 59 s on 4 vCPUs (Intel Xeon).", "Together these used 18 vCPU-minutes."]}}